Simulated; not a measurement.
{"formula": "IO3", "space_group": "P-1", "property": "electronic permittivity and Born charges", "method": {"name": "HSE06 perturbation theory, with the ions held, on the structure from r²SCAN+rVV10", "program": "dft", "known_error": "In our tests of HSE06 on 19 crystals without moments, the electronic permittivity was typically 2% from the measured one, and at worst 35% too low."}, "notes": ["The indices and the reflectance, at normal incidence, hold well below the gap and above the vibrations, and the polarisability is by Clausius and Mossotti's relation. A single permittivity is a mean over directions, and the single index and the reflectance follow from the mean electronic permittivity. The principal indices are listed lowest first, and the birefringence is their spread.", "Tensors have x along a and y in the plane of a and b, and a Born tensor is that of the atom at its site's listed position, with a row for each direction of the field. An element's sites are numbered in the structure's order.", "The structure's stability wasn't tested in HSE06.", "The values leave out spin–orbit coupling.", "The remaining notes are on the crystal's structure and ground state.", "The gap in r²SCAN+rVV10 is typically 20 to 30% too narrow, by our tests."], "caution": "Some of these results are doubtful; see the notes after them.", "values": {"electronic_permittivity": 4.47, "refractive_index": 2.11, "principal_refractive_indices": [1.737, 2.232, 2.326], "birefringence": 0.589, "reflectance_below_the_gap": 0.128, "electronic_polarisability_Å3_per_formula_unit": 6.86, "electronic_permittivity_tensor": [[3.2, -0.51, -0.37], [-0.51, 5.04, 0.13], [-0.37, 0.13, 5.17]], "born_charges_e": [{"site": "I1", "mean": 5.69, "tensor": [[3.66, -0.57, -0.57], [-0.63, 6.87, -0.39], [-0.48, -0.26, 6.55]]}, {"site": "I2", "mean": 5.57, "tensor": [[2.69, -1.2, -0.71], [-1.1, 6.9, 0.18], [-0.8, 0.08, 7.11]]}, {"site": "O1", "mean": -1.1, "tensor": [[-1.04, 0.14, 0.04], [0.36, -1.07, 0.03], [-0.15, -0.03, -1.19]]}, {"site": "O2", "mean": -2.05, "tensor": [[-0.69, 0.57, -0.02], [-0.25, -4.33, 0.74], [0.1, 0.29, -1.15]]}, {"site": "O3", "mean": -2.16, "tensor": [[-1.05, -0.32, 0.4], [-0.33, -1.7, 0.71], [0.94, 1.38, -3.75]]}, {"site": "O4", "mean": -1.58, "tensor": [[-1.02, 0.29, 0.28], [0.29, -1.78, -0.54], [0.3, -0.52, -1.93]]}, {"site": "O5", "mean": -2.14, "tensor": [[-1.61, 1.07, 0.2], [1.79, -3.57, -0.49], [0.45, -0.52, -1.23]]}, {"site": "O6", "mean": -2.22, "tensor": [[-0.95, 0.02, 0.38], [-0.13, -1.32, -0.24], [-0.35, -0.42, -4.41]]}]}, "structure": {"cell": {"a": 4.98, "b": 6.718, "c": 6.768, "alpha": 97.29, "beta": 96.67, "gamma": 104.88}, "sites": [["I", "2i", 0.0033, 0.1704, 0.1711], ["I", "2i", 0.2065, 0.3431, 0.7214], ["O", "2i", 0.1529, 0.6947, 0.3541], ["O", "2i", 0.2049, 0.0445, 0.6996], ["O", "2i", 0.2123, 0.366, 0.0195], ["O", "2i", 0.2238, 0.9817, 0.0853], ["O", "2i", 0.2569, 0.6869, 0.7997], ["O", "2i", 0.2658, 0.2901, 0.3931]], "relaxed_in": "r²SCAN+rVV10", "starting_structure": "a calculated one from the Materials Project"}, "ground_state": {"method": "r²SCAN+rVV10", "program": "dft", "energy_above_hull_meV_per_atom": 113, "magnetic_order": "none"}, "notes_on_the_results": {"notes": ["Those differ slightly, which adds to the error of any difference between the runs, and can by itself fail a check.", "The field's k-mesh was a little too coarse. So HSE06's response is corrected by two thirds of the change that r²SCAN shows from that mesh to a converged one, since HSE06's electronic permittivity changed by about that share in our tests. Uncorrected, the mean electronic permittivity is 4.40.", "Light that passes straight through the layers has indices of 2.232 and 2.326, which differ by 0.094."]}, "run_times": {"this_property": ["HSE06 single point (16 atoms, 24 k-points): 23 s on 16 vCPUs (Intel Xeon).", "HSE06 DFPT permittivity and Born charges with their ground state (16 atoms, 24 k-points): 6.7 min on 16 vCPUs (AMD EPYC).", "r²SCAN DFPT permittivity and Born charges with their ground state (16 atoms, 24 k-points): 36 s on 16 vCPUs (AMD EPYC).", "r²SCAN DFPT permittivity and Born charges with their ground state (16 atoms, 72 k-points, further k-points of its own for the field's response): 19 s on 16 vCPUs (AMD EPYC).", "Together these used 2.1 vCPU-hours."]}}